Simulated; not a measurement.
{"formula": "Fe3Ni12Ru", "space_group": "P4/mmm", "property": "orbital make-up of the electronic states", "method": {"name": "r²SCAN, with Löwdin's projections of the states", "program": "our DFT code", "known_error": "In our tests on 61 crystals, our DFT code and VASP agreed within 0.05 eV on a centre and 1 point on a share nine times in ten, but another choice of orbitals often changes a share by 10 to 60% of itself, and typically moves a centre by 0.1 eV, or by 0.3 for an early metal's d and 0.7 for a metal's p."}, "notes": ["Our DFT code projects the states on free atoms' orbitals, made orthogonal by Löwdin's method, and our own script averages over energy, so counts and shares are approximate.", "A shell's centre is the mean energy of the middle 80% of its filled states, over all its element's atoms, and its marks are the means around their 10% and 90% points. Its count includes its share of the bonds, so a formally empty shell has one too.", "Energies are from the Fermi level, and states are counted down to −12 eV. A shell may have gaps between its marks, so its centre is a mean and needn't be a level. Weight in a distant band can pull a mark far out, and the centre too.", "Densities of states are of both spins, and are converged to about 5%, except beside narrow peaks and in dips. Those at the Fermi level are averaged over about 0.1 eV, so beside a steep edge they take in its tail.", "The rest of the states lies in shells that aren't named, such as most elements' outer s, or in no orbital, as between the atoms. Most metals' empty p shells aren't projected on, so their neighbours' counts and shares take in part of that weight.", "The remaining notes are on the crystal's structure and ground state.", "r²SCAN puts the magnetic metals Cr, Fe and Co too low in energy beside many of their compounds, so one that has been made can seem unstable, most of all where that element is among its competing phases.", "r²SCAN can give a metal moments that are too large, or that the real one lacks, and can choose the wrong order."], "caution": "The crystal's structure or ground state is in some doubt; see the notes after the results.", "structure": {"cell": {"a": 3.539, "c": 14.128}, "sites": [["Fe", "1a", 0, 0, 0], ["Fe", "2g", 0, 0, 0.2465], ["Ni", "1c", 0.5, 0.5, 0], ["Ni", "1d", 0.5, 0.5, 0.5], ["Ni", "2h", 0.5, 0.5, 0.2474], ["Ni", "4i", 0, 0.5, 0.1235], ["Ni", "4i", 0, 0.5, 0.3707], ["Ru", "1b", 0, 0, 0.5]], "relaxed_in": "r²SCAN", "starting_structure": "a calculated one from the Alexandria database"}, "values": {"filled_shells": {"Fe 3d": {"electrons_per_atom": 6.6, "centre_eV": -3.84, "lower_mark_eV": -5.6, "upper_mark_eV": -1.5}, "Ni 3d": {"electrons_per_atom": 8.8, "centre_eV": -2.52, "lower_mark_eV": -4.5, "upper_mark_eV": -1.1}, "Ru 4d": {"electrons_per_atom": 7.4, "centre_eV": -3.41, "lower_mark_eV": -5.7, "upper_mark_eV": -0.9}}, "states_at_the_fermi_level_per_eV_per_atom": 0.69, "mean_states_per_eV_per_atom_in_ranges_from_the_fermi_level": {"−1.5 to 0 eV": 1.13, "−0.3 to 0 eV": 0.55, "0 to 0.3 eV": 0.74, "0 to 1.5 eV": 0.97}, "shares_at_the_fermi_level_percent": {"Ni 3d": 73, "Fe 3d": 8, "Ru 4d": 6, "the rest": 13}, "states_at_the_fermi_level_per_eV_per_atom_of_its_element": {"Fe 3d": 0.31, "Ni 3d": 0.67, "Ru 4d": 0.65}}, "ground_state": {"method": "r²SCAN", "program": "our DFT code", "energy_above_hull_meV_per_atom": 28, "magnetic_order": "ferromagnetic"}, "notes_on_the_results": {"notes": ["Within 1.5 eV of the Fermi level the density of states, per eV and atom and averaged over about 0.1 eV, is highest (2.94) at the lower end of that range. Within 1.5 eV of the Fermi level it is lowest (0.38) at −0.45 eV.", "The remaining notes are on the crystal's structure and ground state.", "The ground state leaves out spin–orbit coupling, which is strong on Ru, and can change or remove the moments, and with them the order and any gap."]}, "run_times": {"this_property": ["Our DFT code, r²SCAN single point with density of states (16 atoms, 300 k-points, 1,805-point k-mesh for the density of states, spin-polarised): 51 s on 16 vCPUs (AMD EPYC)."]}}